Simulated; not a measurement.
{"formula": "TlPb2NpCl8", "space_group": "Pmmm", "property": "refractive index and optical absorption", "method": {"name": "r²SCAN+rVV10 by independent particles, moved to HSE06's gap, without excitons, local fields, phonons or spin–orbit coupling", "program": "dft", "known_error": "We have no test on magnets, and in our tests on 54 other crystals with direct gaps over 1.2 eV, it missed the refractive index measured below the gap by 3% on average."}, "notes": ["Spin–orbit coupling, which is left out, splits a partly filled f shell, and may change the gap and this spectrum markedly.", "The onsets share the error of HSE06's gap. We have no test on such magnets, and in our tests on four magnetic dioxides of actinides HSE06 missed the measured gap by 0.3 eV on average.", "Coordinates of k are in the reciprocal axes of the conventional cell.", "The remaining notes are on the crystal's structure and ground state.", "A partly filled 5f shell has several states in r²SCAN, and a calculation can end in one that is up to 0.1 eV per atom above the lowest, with another gap and another ranking of the magnetic orders.", "The ground state's moments on neptunium are the spins alone, without the orbital moments that spin–orbit coupling brings. The real moments on neptunium, and their order, may be quite different, or they may vanish.", "r²SCAN puts the filled 5f levels of neptunium too high and the empty ones too low, so the real gap may be much wider than r²SCAN's, as it was by 1.5 to 2 eV in our tests of three dioxides.", "With spin–orbit coupling a gap in r²SCAN+rVV10 is usually too narrow, so it needn't be nearer the real one than the gap without.", "r²SCAN+rVV10 can choose the wrong magnetic order, or give one to a crystal that really has none."], "caution": "Some of these results are doubtful; see the notes after them.", "values": {"refractive_index_at_long_wavelengths": 1.98, "electronic_permittivity": 3.92, "refractive_index_at_589_nm": 2.03, "refractive_index_at_589_nm_by_polarisation": {"along a": 2.02, "along b": 2.05, "along c": 2.02}, "birefringence_at_long_wavelengths": 0.025, "birefringence_at_589_nm": 0.03, "abbe_number": 26, "onset_of_direct_absorption_at_1_per_μm_eV": 3.6, "onset_above_band_gap_eV": 0.43, "onset_of_direct_absorption_at_10_per_μm_eV": 5.81, "direct_absorption_at_589_nm_per_μm": 0, "efficiency_of_an_ideal_solar_cell_0.5_μm_thick_by_direct_absorption_percent": 1.1}, "structure": {"cell": {"a": 4.963, "b": 7.075, "c": 9.734}, "sites": [["Tl", "1a", 0, 0, 0], ["Pb", "2t", 0.5, 0.5, 0.239], ["Np", "1c", 0, 0, 0.5], ["Cl", "2o", 0.5, 0.2677, 0], ["Cl", "2p", 0.5, 0.2248, 0.5], ["Cl", "4u", 0, 0.2544, 0.2744]], "relaxed_in": "r²SCAN+rVV10", "starting_structure": "a calculated one from the Alexandria database"}, "ground_state": {"method": "r²SCAN+rVV10", "program": "dft", "energy_above_hull_meV_per_atom": 57, "magnetic_order": "ferromagnetic", "kind_of_order_is_decided_in_this_method": false}, "notes_on_the_results": {"notes": ["Every transition is moved up by 1.29 eV, which makes the least direct gap 3.22 eV, as in HSE06. The band gap in HSE06 is 3.17 eV, and without phonons nothing is absorbed between the two.", "The transition across r²SCAN+rVV10's least direct gap, at a point near k = (0.32, 0, 0.39), is weak: its Kane energy 2|p|²/m is 0.02 eV, as a mean over polarisations (0.00 along a, 0.07 along b and 0.00 along c). The first transition at that point whose mean Kane energy is 1 eV or more lies 2.72 eV higher.", "Direct absorption that is under 1 per μm, but can still matter in a thick piece, begins at the least direct gap of 3.22 eV.", "Some polarisation reaches 1 per μm at 3.22 eV, but from 3.66 to 3.85 eV none does, and only at 3.95 eV do they all. By axis, it is first reached at 3.37 eV along a, 3.22 eV along b and 3.95 eV along c. In between, the strongest absorption falls back to 0.34 per μm, at 3.32 eV.", "Up to 10 eV, the mean ε₂, smoothed by 0.1 eV, has peaks of 0.68 at 4.2 eV and 7.5 at 6.9 eV.", "Sunlight (AM1.5G) offers 1.1 mA/cm² above the band gap of 3.17 eV, of which a film 500 nm thick on a mirror, with no reflection at its front, absorbs 0.4. With only the radiative loss of a perfect absorber with that gap, a film's efficiency would be 1.1%.", "In a magnet one shift for all transitions is crude, and those within an ion's own shell, which colour many such crystals, are missing. With Tl, Pb and Np, spin–orbit coupling could lower the edge by anything from almost nothing to about 1.2 eV, and no value from this spectrum is corrected for that. If p, d or f levels of Tl, Pb and Np form a band edge, spin–orbit coupling mixes them, which can brighten a weak or forbidden transition, though not one that parity forbids, and can shrink the spread between polarisations. r²SCAN+rVV10 misplaces the f levels of Np, so the transitions from or to them are unreliable.", "A weaker band lies below the main absorption, and the onset at 1 per μm may be either's.", "The remaining notes are on the crystal's structure and ground state.", "The crystal's relaxation moved far from the starting structure.", "The crystal's relaxation began in space group P2/m with 12 atoms in the primitive cell, and ended within 0.03 Å of the higher symmetry of space group Pmmm.", "The magnetic order is undecided, since the lowest states are too close to rank with confidence."]}, "run_times": {"this_property": ["HSE06 single point with band energies, 2 runs (12 atoms, 24 k-points, bands at 6 k-points, spin-polarised): 2.2 to 4.7 min each on 16 vCPUs.", "PBEsol+U single point, 2 runs (12 atoms, 12 k-points, spin-polarised): 10 to 21 s each on 4 vCPUs (Intel Xeon).", "PBEsol+U search for the lowest filling of the orbitals (12 atoms, 12 k-points, spin-polarised, light settings): 2.4 min on 4 vCPUs (Intel Xeon).", "r²SCAN+rVV10 single point with independent-particle optics, 2 runs (12 atoms, 144 k-points, spin-polarised): 35 s (1 k-point for the optics, 35 empty bands) and 4.2 min (73 empty bands, k·p interpolation between the k-points) on 16 vCPUs (AMD EPYC).", "Together these used 3.3 vCPU-hours."]}}